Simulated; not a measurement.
{"formula": "Mn2RuTe6", "space_group": "P-31m", "property": "one free layer's structure and bands, and the energy to peel it off the crystal", "method": {"name": "r²SCAN+rVV10", "program": "dft", "known_error": "Layers with moments or a Hubbard U are all but untested against measurement, and in our tests of r²SCAN+rVV10 on others its exfoliation energies lay within the wide scatter of measurements for three crystals and 35% under the one measurement for a fourth, and of gapless layers only graphene has been compared, whose work function it put 0.3 eV too low."}, "notes": ["Energies are for each Å² that the layer has in the crystal.", "The layer's values leave out spin–orbit coupling.", "The free layer keeps the order of spins that it has within the crystal, though the crystal as a whole is antiferromagnetic, and no other was tried.", "r²SCAN can give a metal moments that the real one lacks, so the layer's may be false, and so may the bands that it has with them.", "The shortest contact between the crystal's layers is Te–Te.", "The layer was relaxed with about 14 Å of vacuum between its images, keeping its symmetry, and wasn't tested for distortions or unstable vibrations. Its cell is converged to about 0.3% by its stress, with any steps made between relaxations in fixed cells.", "The space group and the ground state are the bulk crystal's, as are the sizes of the errors in the later notes, though their warnings about the method hold for the layer too.", "The remaining notes are on the crystal's structure and ground state.", "r²SCAN+rVV10 can give a metal moments that are too large, or that the real one lacks, and can choose the wrong order."], "caution": "Some of these results are doubtful; see the notes after them.", "structure": {"free_layer": {"layer_group_in_its_standard_setting": "p-31m", "cell": {"a": 6.411, "b": 6.411, "gamma": 120.0}, "columns": ["element", "x", "y", "height_Å", "moment_within_its_sphere_μB"], "atoms": [["Mn", 0.3333, 0.6667, 0.0, 3.38], ["Mn", 0.6667, 0.3333, 0.0, 3.38], ["Ru", 0.0, 0.0, 0.0, -0.19], ["Te", 0.0, 0.6665, -1.601, -0.12], ["Te", 0.3335, 0.3335, -1.601, -0.12], ["Te", 0.6665, 0.0, -1.601, -0.12], ["Te", 0.0, 0.3335, 1.601, -0.12], ["Te", 0.3335, 0.0, 1.601, -0.12], ["Te", 0.6665, 0.6665, 1.601, -0.12]], "relaxed_in": "r²SCAN+rVV10"}, "bulk_crystal": {"cell": {"a": 6.773, "c": 5.783}, "sites": [["Mn", "2c", "1/3", "2/3", 0], ["Ru", "1a", 0, 0, 0], ["Te", "6k", 0.3274, 0, 0.2529]], "relaxed_in": "r²SCAN+rVV10", "starting_structure": "a calculated one from the Alexandria database"}}, "values": {"exfoliation_energy_meV_per_Å2": 23.7, "exfoliation_energy_meV_per_atom": 105, "exfoliation_energy_without_relaxing_the_layer_meV_per_Å2": 34.4, "exfoliation_energy_from_a_better_stacking_meV_per_Å2": 24.5, "layer_band_gap_eV": 0.0, "layer_states_at_fermi_level_per_eV_per_atom": 0.38, "layer_work_function_eV": 4.99, "layer_magnetic_order": "ferromagnetic", "layer_net_moment_μB_per_formula_unit": 5.55, "layer_thickness_between_outermost_nuclei_Å": 3.2, "layer_strain_when_freed_percent": -5.3, "layer_spacing_in_the_crystal_Å": 5.78, "shortest_contact_between_layers_Å": 3.62}, "ground_state": {"method": "r²SCAN+rVV10", "program": "dft", "energy_above_hull_meV_per_atom": 102, "magnetic_order": "antiferromagnetic", "kind_of_order_is_decided_in_this_method": false}, "notes_on_the_results": {"notes": ["By an estimate from runs of rigid layers, the crystal would gain 0.7 meV/Å² by sliding its layers to another stacking.", "The layer's energy falls unusually far as it relaxes. That may mean that its electrons have settled in another state than the crystal's, and then its values are false.", "The remaining notes are on the crystal's structure and ground state.", "The magnetic order is undecided, since the lowest states are too close to rank with confidence.", "Against the structure on which the magnetic orders were first compared, the lowest one's relaxation strains the crystal by up to 2.3%."]}, "run_times": {"this_property": ["r²SCAN+rVV10 single point, 8 runs (spin-polarised): from 20 s (9 atoms, 64 k-points, cell with vacuum) to 6.8 min (18 atoms, 384 k-points) on 16 vCPUs (Intel Xeon), summing to 19 min.", "r²SCAN+rVV10 relaxation in a fixed cell, 5 runs (9 atoms, 64 k-points, spin-polarised, cell with vacuum): from 18 s to 26 s (both of those: 5 steps) on 16 vCPUs (Intel Xeon), summing to 1.8 min.", "r²SCAN+rVV10 single point with band energies, 2 runs (9 atoms, 81 k-points, spin-polarised, cell with vacuum): 44 s (bands at 50 k-points) and 83 s (bands at 38 k-points) on 16 vCPUs (Intel Xeon).", "Together these used 6.1 vCPU-hours."]}}